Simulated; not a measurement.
{"molecule": "Zr(OMe)4", "what": "The cross section and rate for the ionisation of tetramethoxozirconium by electrons, with its polarisability, in the gas", "formula": "C4H12O4Zr", "ligands": {"OMe": "methoxo"}, "about": "Each species is calculated as one molecule in vacuum, in its lowest form found. Molecules are chosen to fill series, and some have never been made.", "series": ["The ions of M(OMe)4, in the gas", "The ions of Zr(OMe)3X, in the gas", "The ions of ZrX4, in the gas", "The ions of Zr(vinyl)₄₋ₙ(OMe)ₙ, in the gas", "The ions of Zr(SiH3)₄₋ₙ(OMe)ₙ, in the gas", "The ions of ZrCl₄₋ₙ(OMe)ₙ, in the gas", "The ions of Zr(NCO)₄₋ₙ(OMe)ₙ, in the gas", "The ions of Zr(NHMe)₄₋ₙ(OMe)ₙ, in the gas", "The ions of Zr(OMe)ₙ, in the gas", "The ions of Zr(OMe)₄₋ₙ(SMe)ₙ, in the gas"], "method": {"structure": "The lowest form found of the neutral, a singlet, from starts that the learned potential OrbMol-v2 proposed. It was relaxed in ωB97X-D3(BJ), in PySCF.", "cross_section": "The binary-encounter-Bethe (BEB) model of Kim and Rudd (Phys. Rev. A 50, 3954), a formula with no fitted constant, on the binding and kinetic energies of Hartree–Fock orbitals from PySCF 2.15.1. Those are in def2-TZVP. The level with the largest share (97%) of the orbital that ωB97X-D3(BJ)'s ion lacks is moved to ωB97M-V's vertical ionisation energy, as is any that lies above that, and the others keep Hartree–Fock's energies, which are often too deep. The rates depend strongly on those levels, so they're rougher than the peak. It's the total over all the ions that a collision gives, but leaves out excitation followed by autoionisation. Orbitals of like energies are listed together. Atoms beyond Ne have that basis uncontracted, and SBKJC core potentials, after Huo and Kim (Chem. Phys. Lett. 319, 576). Ionisation from those cores is left out.", "on_G₀W₀'s_levels": "The same sum, on ωB97X-D3(BJ)'s orbitals in that basis, with their binding energies from PySCF's G₀W₀ (density-fitted, by analytic continuation), and with no level moved. Each estimates a band of the photoelectron spectrum, without spin–orbit coupling, though beyond about 20 eV a real band often breaks up into satellites. Levels that DFT puts deeper than 40 eV only keep DFT's energies, and are marked so. A level's make-up is Löwdin's, in the free atoms' orbitals.", "dipole_and_polarisability": "ωB97M-V without its VV10 term, in PySCF, with all electrons in x2c-TZVPPall and diffuse functions. The polarisability is the electronic part alone, from the dipole in small static fields."}, "checks_against_measurements": ["On 1 measured peak cross section of a transition metal's compound, BEB on Hartree–Fock's levels is off by 0.30 Å² (2.0%), but that is too few to judge. BEB on G₀W₀'s levels is off by 9.7%.", "The rates, and the cross sections away from the peak, aren't checked.", "On 23 measured first photoelectron bands of transition metals' compounds (mostly closed shells), G₀W₀ is off by a mean of 0.25 eV (2.6%) and at most 0.7 eV, which passes the limit of 5% that was set beforehand. Their deeper levels aren't checked.", "On 16 measured polarisabilities (of hydrides, halides, three metallocenes and OsO4), ωB97M-V is off by a mean of 0.31 Å³ (3.6%), which passes the limit of 6% that was set beforehand, as do its trends. It had no case like this one, so this counts as unchecked."], "vertical_ionisation_energy_eV": {"ωB97M-V": 9.69, "PBE0-D3(BJ)": 9.07, "r²SCAN-D4": 8.56, "B2GP-PLYP-D3(BJ)": 9.59, "CCSD(T)": 9.77}, "Hartree–Fock_orbitals_[binding_eV,kinetic_eV,electrons]": [[11.4, 54.2, 6, "moved to the ionisation energy"], [11.9, 49.4, 6], [12.5, 44.9, 4], [16.3, 43.0, 6], [16.5, 34.2, 8], [16.7, 35.3, 2], [16.7, 51.4, 2], [16.8, 44.4, 6], [24.3, 43.9, 8], [34.8, 69.8, 6], [35.5, 70.9, 2], [42.2, 42.2, 6], [69.0, 27.7, 2], [306.6, 436.1, 8], [558.5, 794.4, 8]], "BEB_cross_section_Å²": {"10 eV": 0.0884, "12 eV": 0.729, "15 eV": 2.54, "20 eV": 6.56, "30 eV": 13.3, "50 eV": 19.5, "70 eV": 21.4, "100 eV": 21.4, "200 eV": 17.8, "500 eV": 10.8, "1000 eV": 6.63}, "its_peak": {"eV": 84, "Å²": 21.6}, "BEB_rate_coefficient_for_Maxwellian_electrons_m³_per_s": {"kT = 2 eV": {"value": 4.4e-16, "with_the_methods'_highest_and_lowest_ionisation_energies": [4.2e-16, 7.7e-16]}, "kT = 3 eV": {"value": 3.6e-15, "with_the_methods'_highest_and_lowest_ionisation_energies": [3.5e-15, 5.1e-15]}, "kT = 5 eV": {"value": 2.4e-14, "with_the_methods'_highest_and_lowest_ionisation_energies": [2.4e-14, 3e-14]}, "kT = 10 eV": {"value": 1.3e-13, "with_the_methods'_highest_and_lowest_ionisation_energies": [1.3e-13, 1.5e-13]}}, "on_G₀W₀'s_levels": {"G₀W₀_levels_[binding_eV,kinetic_eV,electrons,make-up]": [[9.9, 58.0, 6, "77% O 2p"], [10.5, 52.0, 6, "67% O 2p"], [11.2, 46.9, 4, "51% O 2p"], [15.0, 41.4, 6, "40% C 2p, 33% O 2p"], [15.2, 32.8, 10, "48% C 2p, 24% H 1s"], [15.2, 53.0, 2, "57% O 2p, 22% C 2p"], [15.3, 46.2, 6, "44% O 2p, 29% C 2p"], [21.6, 45.9, 8, "35% C 2s, 31% H 1s"], [29.7, 70.7, 8, "60% O 2s"], [37.2, 41.1, 6, "91% Zr 4p"], [60.5, 27.8, 2, "96% Zr 4s", "DFT's"], [280.6, 435.6, 8, "99% C 1s", "DFT's"], [522.2, 793.8, 8, "100% O 1s", "DFT's"]], "BEB_cross_section_Å²": {"10 eV": 0.0144, "12 eV": 1.07, "15 eV": 3.14, "20 eV": 8.37, "30 eV": 15.9, "50 eV": 22.6, "70 eV": 24.4, "100 eV": 24.3, "200 eV": 19.9, "500 eV": 12.0, "1000 eV": 7.33}, "its_peak": {"eV": 81, "Å²": 24.6}, "BEB_rate_coefficient_for_Maxwellian_electrons_m³_per_s": {"kT = 2 eV": 5.5e-16, "kT = 3 eV": 4.6e-15, "kT = 5 eV": 3e-14, "kT = 10 eV": 1.6e-13}, "agreement": "Its first level, at 9.94 eV, is 3% above ωB97M-V's vertical ionisation energy. Its peak is 14% above that on Hartree–Fock's levels, and its rate at kT = 3 eV is 28% above theirs."}, "in_ωB97M-V": {"dipole_moment_D": 0.01, "mean_polarisability_Å³": 17.0}, "atoms_in_ωB97X-D3(BJ)_Å": "Zr 0.000 0.000 0.000; C -1.743 -0.369 2.808; O -1.010 -0.216 1.632; H -2.658 -0.960 2.625; H -1.146 -0.891 3.578; H -2.043 0.613 3.214; C -1.550 -1.577 -2.484; O -0.904 -0.918 -1.439; H -0.902 -2.363 -2.912; H -2.482 -2.054 -2.131; H -1.811 -0.870 -3.292; C 3.041 -1.285 0.398; O 1.767 -0.746 0.230; H 3.223 -2.096 -0.331; H 3.160 -1.704 1.413; H 3.817 -0.513 0.252; C 0.254 3.234 -0.731; O 0.146 1.879 -0.425; H 1.314 3.542 -0.780; H -0.212 3.454 -1.709; H -0.248 3.851 0.035", "run_times": ["ωB97X-D3(BJ) relaxations of a neutral species, with its vibrations, and its single points in four functionals and with spin–orbit coupling, and its ions at that structure, its Hartree–Fock orbitals and its dipole in small fields, in PySCF (21 atoms): 1,840 s on 8 vCPUs (AMD EPYC).", "ωB97X-D3(BJ) single points of a neutral and its cation, with the neutral's Hartree–Fock orbitals and G0W0 levels, in PySCF (21 atoms): 187 s on 8 vCPUs (AMD EPYC)."]}